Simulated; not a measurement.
{"formula": "BaBi2O6", "space_group": "Fddd", "property": "surface energy and band edges", "of": {"face": "(0 1 1)", "termination": "O, with O at 0.08 Å and Bi at 0.55 Å beneath it as cut"}, "method": {"name": "r²SCAN on a slab, with HSE06 for the band edges that are marked so", "program": "dft", "known_error": "In our tests on ten faces, ionisation energies were on average 0.4 eV off in HSE06 and 0.8 in r²SCAN, and up to 1.1 and 1.7 too low (MgO), and seven faces' affinities 0.3 and 0.4 eV off on average, and up to 0.9 and 1.2; the surface energy is untested."}, "notes": ["The band edges are the crystal's own, and leave out the face's states in the gap.", "The cut breaks 4.8 Ba–O (2.76 Å) and 4.8 Bi–O (2.12 Å) bonds per nm², for the two new faces together.", "The slab is bare and stoichiometric. A learned potential (PET-OMat) chose its cut and starting positions, from which r²SCAN relaxed it, with its middle held. A reconstruction may have been missed.", "The remaining notes are on the crystal's structure and ground state.", "The gap in r²SCAN is typically 20 to 30% too narrow, by our tests."], "values": {"surface_energy_J_per_m2": 0.65, "ionisation_energy_eV": 7.33, "electron_affinity_eV": 5.72, "ionisation_energy_hse06_eV": 8.06, "electron_affinity_hse06_eV": 5.56, "gap_at_face_eV": 1.38, "filled_surface_states_above_valence_top_eV": 0.23, "tensile_surface_stress_averaged_over_directions_N_per_m": 0.4, "outer_atoms_move_out_from_slab_middle_A": {"O": -0.08}}, "structure": {"origin_choice": 2, "cell": {"a": 7.96, "b": 8.138, "c": 19.291}, "sites": [["Ba", "8a", 0.125, 0.125, 0.125], ["Bi", "16g", 0.125, 0.125, 0.5403], ["O", "16e", 0.4572, 0.125, 0.125], ["O", "32h", 0.087, 0.3695, 0.027]], "relaxed_in": "r²SCAN", "starting_structure": "a guess, made by putting other elements into another crystal's structure, and relaxing or resizing it with learned potentials", "slab": {"atoms": 90, "thickness_A": 18.7, "surface_cell": {"a": 7.96, "b": 10.47, "gamma": 90.0}}}, "ground_state": {"method": "r²SCAN", "program": "dft", "energy_above_hull_meV_per_atom": 24, "magnetic_order": "none"}, "notes_on_the_results": {"notes": ["The values leave out spin–orbit coupling, which takes the crystal's gap from 1.61 to 1.64 eV, and can move both band edges.", "The remaining notes are on the crystal's structure and ground state.", "The crystal lies 24 meV per atom above another structure of this formula, one built by analogy with a form of SrBi₂O₆, in space group P-31m."]}, "run_times": {"this_property": ["The learned potential PET-OMat, first guess at the structure, which DFT may not use (18 atoms): 8 s on 4 vCPUs (AMD EPYC).", "The learned potential PET-OMat, screening and relaxations of candidate slabs, 3 runs (at most 128 atoms): from 65 s (1 face) to 7.0 min (13 faces) on 16 vCPUs, summing to 11 min.", "r²SCAN relaxation in a fixed cell, 9 runs (cell with vacuum): from 21 s (36 atoms, 6 k-points, 5 steps) to 2.8 min (54 atoms, 28 k-points, 10 steps) on 16 vCPUs (AMD EPYC), summing to 8.4 min.", "r²SCAN single point, 13 runs: from 10 s (36 atoms, 6 k-points, cell with vacuum) to 80 s (54 atoms, 60 k-points, cell with vacuum) on 16 vCPUs (AMD EPYC), summing to 7.3 min.", "r²SCAN single point, 3 runs (18 atoms): from 12 s (36 k-points) to 17 s (40 k-points) on 4 vCPUs (AMD EPYC), summing to 45 s.", "r²SCAN single point with band energies, 3 runs (cell with vacuum): from 51 s (54 atoms, 8 k-points, bands at 22 k-points) to 94 s (90 atoms, 6 k-points, bands at 14 k-points) on 16 vCPUs (AMD EPYC), summing to 3.7 min.", "r²SCAN single point with band energies (18 atoms, 32 k-points, bands at 1 k-point): 12 s on 4 vCPUs (AMD EPYC).", "HSE06 single point, 5 runs: from 14 s (18 atoms, 32 k-points) to 2.0 min (36 atoms, 8 k-points, cell with vacuum) on 16 vCPUs (AMD EPYC), summing to 6.7 min.", "Together these used 9.9 vCPU-hours.", "These runs were for 4 cuts of its faces together."]}}